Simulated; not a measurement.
{"formula": "PbSn3Te4", "space_group": "Pm-3m", "property": "relaxed structure and formation energy", "method": {"name": "r²SCAN+rVV10", "program": "dft", "known_error": "On compounds with a large volume per atom in our tests, it missed measured formation enthalpies by 0.06 eV per atom and volumes by 1.7% on average. Its competing phases and elements may have used one too. Put on one zero, their energies agreed within 0.13 meV per atom in nine of ten, but about one magnetic run in fifty ended in another state."}, "notes": ["A learned potential took the relaxation's first steps, and DFT finished it. No distortion of lower symmetry was looked for, except any that an order of spins or orbitals brings, so the crystal may be unstable against one.", "The hull is built from a list of measured and predicted phases of these elements, in the same method. Most of those were relaxed by a learned potential and then loosely by DFT, which in a few left the potential's cell as it was.", "Without spin–orbit coupling, which lowers free atoms of Tl, Pb, Bi and Po, the cohesive energy is too high.", "A label such as Te1 counts that element's sites, in the structure's order.", "The formation energy is relative to fcc Pb, grey Sn and trigonal Te.", "Without spin–orbit coupling, the gap in r²SCAN+rVV10 of a compound of Pb, Bi or Po can be far wider than the real one, as it is in PbTe and Bi₂Te₃."], "caution": "Some of these results are doubtful; see the notes after them.", "structure": {"cell": {"a": 6.375}, "sites": [["Pb", "1a", 0, 0, 0], ["Sn", "3c", 0, 0.5, 0.5], ["Te", "1b", 0.5, 0.5, 0.5], ["Te", "3d", 0.5, 0, 0]], "relaxed_in": "r²SCAN+rVV10", "before_relaxation": {"source": "an ordered model of a disordered alloy, made by putting other elements into a structure from the Materials Project or the Crystallography Open Database and relaxing it with the learned potential PET-OMat", "space_group": "Pm-3m", "cell": {"a": 6.454}, "sites": [["Pb", "1a", 0, 0, 0], ["Sn", "3c", 0, 0.5, 0.5], ["Te", "1b", 0.5, 0.5, 0.5], ["Te", "3d", 0.5, 0, 0]]}}, "values": {"formation_energy_eV_per_atom": -0.33, "energy_above_hull_meV_per_atom": 5, "cohesive_energy_eV_per_atom": 3.27, "band_gap_eV": 0.08, "gap_is_direct": true, "least_direct_gap_eV": 0.08, "density_g_per_cm3": 6.88, "volume_Å3_per_atom": 32.38, "magnetic_order": "none", "formation_energy_with_spin_orbit_eV_per_atom": -0.3, "band_gap_with_spin_orbit_eV": 0.0, "states_at_fermi_level_with_spin_orbit_per_eV_per_atom": null, "dimensions_of_bonding": 3, "is_polar": false, "nearest_neighbours_Å": {"Pb–Te": 3.19, "Sn–Te": 3.19}, "neighbours": {"Pb": "6 Te at 3.19 Å [PbTe₆ octahedron]", "Sn": "6 Te at 3.19 Å [SnTe₆ octahedron]", "Te1": "6 Sn at 3.19 Å", "Te2": "2 Pb at 3.19 Å and 4 Sn at 3.19 Å"}, "lowest_mixture_of_other_formulas": [{"formula": "SnTe", "space_group": "Fm-3m", "share_of_atoms": 0.75, "formation_energy_eV_per_atom": -0.283, "structure_is_from": "the Materials Project"}, {"formula": "PbTe", "space_group": "Fm-3m", "share_of_atoms": 0.25, "formation_energy_eV_per_atom": -0.489, "structure_is_from": "the Materials Project"}], "energy_above_that_mixture_meV_per_atom": 5}, "notes_on_the_results": {"notes": ["The values with spin–orbit coupling rest on a further run, with no atom moved. All the others leave it out. In our tests on four compounds of Pb, formation energies lay 0.12 eV per atom below measured enthalpies on average without the coupling, and 0.03 below with it. Its states at the Fermi level have no value with spin–orbit coupling, since the mesh of k-points doesn't resolve so few.", "With a gap as narrow as this crystal's, r²SCAN+rVV10 can put the wrong valley lowest, as it does in Ge.", "Through its 6 Te, Pb shares edges with 12 Sn, and corners with 6 Pb (Pb–Te–Pb 180°). Through its 6 Te, Sn shares edges with 4 Pb and 8 Sn, and corners with 6 Sn (Sn–Te–Sn 180°).", "Another structure of this formula, one from Alexandria in space group Cmmm, is level with the crystal, and has nearly the same volume.", "No moments survive from a start with parallel spins.", "The band gap is direct, at R.", "With spin–orbit coupling it has no gap, as the valence and conduction bands touch."]}, "run_times": {"relaxation_and_ground_state": ["The learned potential PET-MAD, first guess at the structure, which DFT may not use (8 atoms): 12 s on 4 vCPUs (AMD EPYC).", "r²SCAN+rVV10 single point, 4 runs (8 atoms): from 8 s (128 k-points) to 10 s (32 k-points, spin-polarised) on 4 vCPUs (AMD EPYC), summing to 34 s.", "r²SCAN+rVV10 relaxation (8 atoms, 5×5×5 k-mesh, 4 steps): 11 s on 4 vCPUs (AMD EPYC).", "r²SCAN+rVV10 single point with band energies, 4 runs (8 atoms, 5×5×5 k-mesh): from 7 s (bands at 9 k-points) to 10 s (bands at 22 k-points) on 4 vCPUs (AMD EPYC), summing to 33 s.", "r²SCAN+rVV10+SOC single point with band energies (8 atoms, 54 k-points, bands at 8 k-points): 7 s on 16 vCPUs (AMD EPYC).", "r²SCAN+rVV10+SOC single point with density of states (8 atoms, 5×5×5 k-mesh, 10×10×10 k-mesh for the density of states): 20 s on 16 vCPUs (AMD EPYC).", "Together these used 13 vCPU-minutes."]}}